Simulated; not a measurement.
{"formula": "Sc2HfZn8", "space_group": "C2/m", "property": "optical response and colour of a metal", "method": {"name": "r²SCAN", "program": "dft", "known_error": "In our tests on 21 metals, its reflectance near 633 nm missed the measured one by 4 percentage points in the median, but by 19 to 28 in copper, TiN and AuAl₂, and in an earlier test by 38 in VN."}, "notes": ["The spectrum is that of independent particles, without local fields or spin–orbit coupling. The free electrons' damping isn't calculated, but taken as 0.1 eV. The transitions between bands are smeared by 0.1 eV, and their lifetimes, which would smooth peaks and dips, are left out.", "A reflectance is a flat surface's at normal incidence, and the colour is that of its mirror reflection in daylight. They and ε are means over polarisations. The film is free-standing and has that mean ε, and the sunlight is AM1.5G. The sphere is far smaller than the wavelength, and a value for a range is a mean over photon energy.", "The lowest plasmon is taken as the first energy at which ε₁ rises through zero with an ε₂ under 2, or under 5 if that zero is sharp. The strongest peak of energy loss can lie far higher. Over 8 eV ε₁ often grazes zero, so the plasmon can be many eV wide, and another zero could have counted. Its energy hasn't been tested against measurement.", "The remaining notes are on the crystal's structure and ground state.", "The crystal's structure is within 0.1 Å of space group Immm."], "values": {"unscreened_plasma_energy_of_free_electrons_eV": 3.77, "least_unscreened_plasma_energy_over_polarisations_eV": 3.07, "polarisation_of_plasmon_and_onset": "in the direction in which the crystal conducts best", "lowest_plasmon_eV": 13.54, "interband_onset_eV": null, "reflectance_percent": {"450 nm": 54, "550 nm": 55, "633 nm": 55, "650 nm": 56}, "permittivity_at_633_nm": {"ε1": -0.41, "ε2": 21}, "interband_ε2": {"0.5 eV": 80, "0.75 eV": 53, "1 eV": 39, "1.25 eV": 27, "1.5 eV": 21, "2 eV": 20, "3 eV": 12, "5 eV": 10}, "plasmonic_quality_−ε1/ε2_at_633_nm": 0.02, "colour_CIELAB": {"L*": 79, "a*": 0, "b*": 2, "C*": 2}, "sunlight_absorbed_by_an_opaque_piece_percent": 40, "daylight_through_a_10_nm_film_percent": 23, "width_of_hyperbolic_range_eV": 0.0, "absorption_of_a_small_sphere_in_water_um2_per_um3": {"400 to 700 nm": 16, "700 to 1350 nm": 5.3}, "mean_interband_ε2_from_800_to_2500_nm": 41}, "structure": {"cell": {"a": 14.902, "b": 4.621, "c": 5.548, "beta": 111.59}, "sites": [["Sc", "4i", 0.1876, 0, 0.6947], ["Hf", "2a", 0, 0, 0], ["Zn", "4h", 0, 0.2468, 0.5], ["Zn", "4i", 0.2006, 0, 0.2078], ["Zn", "4i", 0.3749, 0, 0.6462], ["Zn", "4i", 0.3774, 0, 0.1021]], "relaxed_in": "r²SCAN", "starting_structure": "a calculated one from the Alexandria database"}, "ground_state": {"method": "r²SCAN", "program": "dft", "energy_above_hull_meV_per_atom": 81, "magnetic_order": "none"}, "notes_on_the_results": {"notes": ["The free electrons' plasma energy is 3.77 eV (4.3 at 6° from c, 3.8 along b and 3.1 nearly perpendicular to the bc plane). The plasmon is given for light polarised in the direction in which the crystal conducts best. That polarisation's ε₁ first rises through zero at 3.11 eV, but with an ε₂ of 9.7 that is too damped to count as a plasmon. The lowest zero that is sharp, or has little loss, is the plasmon at 13.54 eV.", "For light polarised in the direction in which the crystal conducts best, the ε₂ of the transitions between bands is already over 1 at 0.3 eV, the lowest energy that is looked at, so no onset is given. A clear window, in which it stays under 1 just above the plasmon, is looked for only where the plasmon lies under 5 eV.", "At 633 nm, by axis, ε is −4.5 + 18i at 9° from c, −0.99 + 18i along b and 4.2 + 26i nearly perpendicular to the bc plane. Depending on the polarisation, the reflectance runs from 53 to 57%, a contrast of 4 points.", "The absorption of a small sphere of it in water has no strong, clear peak between 0.5 and 5 eV, but rises to 51 μm² per μm³ by 5 eV. The sphere's plasmon needs ε₁ near −3.5 and a small ε₂.", "From 3.12 eV to 4.39 eV, ε₁ is negative for one polarisation and positive for another, and that is the widest of several such stretches. But to count as hyperbolic it has to be larger in size than ε₂ in both, and no such range is 0.05 eV wide. Within that stretch it comes nearest at 3.77 eV, where ε is −2.9 + 14i along b and 2.3 + 11i at 10° from c."]}, "run_times": {"this_property": ["r²SCAN single point with independent-particle optics (11 atoms, 320 k-points, 80-point k-mesh for the optics, 143 bands, k·p interpolation between the k-points): 18 s on 16 vCPUs (AMD EPYC)."]}}